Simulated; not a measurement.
{"formula": "Fe", "space_group": "P6_3/mmc", "property": "magnetic ground state among collinear orders", "method": {"name": "r²SCAN", "program": "dft", "known_error": "On metals of V to Ni other than oxides and halides in our tests, it told rightly whether a magnet has a net moment or is an antiferromagnet in 82 of 96, made strong magnets' net moments 14% too large on average, and gave moments to 13 of 22 that have no magnetic order. Its competing phases and elements may have used any of our builds. Put on one zero, their energies agreed within 0.13 meV per atom in nine of ten, but about one magnetic run in fifty ended in another state."}, "notes": ["The moments are spins alone, and a site's is that within a sphere whose radius is about 0.4 of its atom's shortest bond.", "A label such as Fe1 counts that element's sites, in the structure's order.", "Moments that are too large can reverse the polarisation's sign, as they do in iron.", "A crystal with this formula and space group has been made, but this one began from another, predicted structure, and needn't have the same arrangement of atoms.", "In our tests r²SCAN made most magnetic metals' net moments too large, a few by over half. A weak moment can be several times too large, and even a large one may not be real."], "caution": "Some of these results are doubtful; see the notes after them.", "structure": {"cell": {"a": 2.564, "c": 8.562}, "sites": [["Fe", "2a", 0, 0, 0], ["Fe", "2c", "1/3", "2/3", 0.25]], "relaxed_in": "r²SCAN", "starting_structure": "a calculated one from the Alexandria database"}, "values": {"magnetic_order": "ferromagnetic", "kind_of_order_is_decided_in_this_method": true, "net_moment_μB_per_formula_unit": 2.83, "magnetisation_T": 2.7, "site_moments_μB": {"Fe1": 2.94, "Fe2": 2.94}, "spin_polarisation_at_fermi_level_percent": -64, "list_of_orders": [{"order": "parallel spins", "energy_meV_per_magnetic_atom": 0}, {"order": "spins opposed in none of the Fe1–Fe1 pairs at 2.57 Å, half of the Fe1–Fe2 pairs at 2.60 Å and none of the Fe1–Fe1 pairs at 4.28 Å", "energy_meV_per_magnetic_atom": 142}, {"order": "spins opposed in none of the Fe1–Fe1 pairs at 2.57 Å, half of the Fe1–Fe2 pairs at 2.60 Å and all of the Fe1–Fe1 pairs at 4.28 Å", "energy_meV_per_magnetic_atom": 148}]}, "measured": ["Measured on Fe (bcc, Im-3m): saturation magnetisation 2.154 T (298 K).", "Measured on Fe (Im-3m): saturation magnetisation 2.154 T (approximate).", "Measured on Fe (bcc, Im-3m): saturation magnetisation 2.14 T.", "Measured on Fe (Im-3m): saturation moment per atom 2.22 μB (ground state).", "Measured on Fe (phase not stated): saturation moment per atom 2.22 μB (bulk crystalline)."], "ground_state": {"method": "r²SCAN", "program": "dft", "energy_above_hull_meV_per_atom": 131}, "notes_on_the_results": {"notes": ["By their coarse meshes of k-points, the list's energies can be several meV off.", "The polarisation is averaged over about 0.1 eV, and is negative since it favours the minority spin.", "Another structure of this formula, a measured one (COD 9006587) in space group Im-3m, lies 131 meV per atom below the crystal.", "This is the lowest state found from 11 collinear starts. The list's distances and energies, per Fe, are from rougher runs with fewer k-points, on the structure relaxed from parallel spins. With the two compared states relaxed and with the full k-points, the best other state lies 136 meV per Fe higher. The list leaves out further states, from +277 up."]}}